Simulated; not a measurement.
{"formula": "C18H18ClFeN", "space_group": "P-1", "property": "vacancy", "of": {"defect": "C vacancy", "charge": 0}, "method": {"name": "r²SCAN+rVV10 supercell, relaxed in a fixed cell", "program": "dft", "known_error": "In 25 pure metals the vacancy's energy was 0.3 eV from the measured one on average and up to 1.1 eV off, and five vacancies other than O's in compounds with a gap were 0.2 to 1.1 eV too low; no alloy or metallic compound was checked, and of magnetic compounds only two oxides, whose O vacancies were 0.3 and 0.9 eV too high."}, "notes": ["Only the neutral defect was calculated, though in a crystal with a gap a charged one may cost less.", "An element's sites are numbered in the order in which the structure lists them.", "The remaining notes are on the crystal's structure and ground state.", "In a crystal of molecules, the gap in r²SCAN+rVV10 was typically 35 to 45% narrower than by G₀W₀ in our tests."], "values": {"formation_energy_with_its_atom_put_in_its_element_eV": null, "element_as": null, "change_of_net_moment_muB": null}, "structure": {"cell": {"a": 7.979, "b": 10.107, "c": 10.292, "alpha": 116.68, "beta": 90.22, "gamma": 107.57}, "sites": [["N", "2i", 0.2484, 0.323, 0.447], ["H", "2i", 0.0078, 0.7368, 0.9462], ["H", "2i", 0.0699, 0.4964, 0.8112], ["H", "2i", 0.0367, 0.7388, 0.4669], ["H", "2i", 0.0478, 0.3644, 0.3517], ["H", "2i", 0.0954, 0.0224, 0.6051], ["H", "2i", 0.1418, 0.2292, 0.2273], ["H", "2i", 0.196, 0.544, 0.0338], ["H", "2i", 0.2368, 0.2727, 0.8744], ["H", "2i", 0.2218, 0.6056, 0.5278], ["H", "2i", 0.2543, 0.1621, 0.5176], ["H", "2i", 0.2641, 0.4333, 0.3133], ["H", "2i", 0.2995, 0.9905, 0.1057], ["H", "2i", 0.3678, 0.9252, 0.4871], ["H", "2i", 0.4103, 0.1803, 0.4006], ["H", "2i", 0.4335, 0.3446, 0.6807], ["H", "2i", 0.467, 0.8076, 0.2178], ["H", "2i", 0.4676, 0.8177, 0.9776], ["H", "2i", 0.4755, 0.4304, 0.076], ["Fe", "2i", 0.12, 0.8085, 0.2352], ["C", "2i", 0.022, 0.8221, 0.0602], ["C", "2i", 0.0324, 0.0521, 0.7022], ["C", "2i", 0.0588, 0.5958, 0.2313], ["C", "2i", 0.1074, 0.1827, 0.845], ["C", "2i", 0.1151, 0.7206, 0.379], ["C", "2i", 0.1445, 0.0334, 0.2922], ["C", "2i", 0.1767, 0.9553, 0.1445], ["C", "2i", 0.1719, 0.3389, 0.3291], ["C", "2i", 0.1997, 0.6172, 0.1498], ["C", "2i", 0.2733, 0.1752, 0.4185], ["C", "2i", 0.2848, 0.5936, 0.613], ["C", "2i", 0.2908, 0.8196, 0.3891], ["C", "2i", 0.3109, 0.4511, 0.5833], ["C", "2i", 0.3412, 0.7202, 0.7534], ["C", "2i", 0.3432, 0.7562, 0.2472], ["C", "2i", 0.4004, 0.447, 0.6994], ["C", "2i", 0.425, 0.7162, 0.8694], ["C", "2i", 0.4542, 0.5766, 0.8381], ["Cl", "2i", 0.3026, 0.8926, 0.7847]], "relaxed_in": "r²SCAN+rVV10", "starting_structure": "a measured one from the Crystallography Open Database"}, "ground_state": {"method": "r²SCAN+rVV10", "program": "dft", "energy_above_hull_meV_per_atom": 211, "magnetic_order": "none"}, "notes_on_the_results": {"notes": ["Its energy isn't settled. Of the 92 atoms over 5.0 Å away, it moves 1 by more than the 0.5 Å that is allowed. The largest such move is H's 0.60 Å, so the supercell may be too small for it, or the crystal unstable. In a supercell of 156 atoms that repeats every 10.7 Å, the calculation gave −0.18 eV for the vacancy on C10, against graphite (space group P6_3/mmc). A lone vacancy's energy in this crystal may be very different, so nothing here counts as a value. A learned potential (PET-OMat) gave DFT its first guess.", "The remaining notes are on the crystal's structure and ground state.", "Its volume ends 7% smaller than in the measured structure from which it began. The calculation leaves out thermal and zero-point expansion."]}, "run_times": {"this_property": ["Choice of a supercell: 1 s on 16 vCPUs (Intel Xeon).", "The learned potential PET-OMat, relaxations of a supercell with a vacancy (155 atoms, 18 defect positions): 12 min on 16 vCPUs (Intel Xeon).", "r²SCAN+rVV10 relaxation in a fixed cell, 10 runs (6 k-points): from 35 s (155 atoms, 8 steps) to 94 s (155 atoms, 16 steps) on 16 vCPUs, summing to 11 min.", "r²SCAN+rVV10 single point, 24 runs: from 12 s (78 atoms, 24 k-points) to 85 s (155 atoms, 6 k-points, spin-polarised) on 16 vCPUs, summing to 14 min.", "Together these used 9.9 vCPU-hours.", "Its runs, timed or not, include those on the perfect crystal, but not any shared ones behind its element's energy."]}}